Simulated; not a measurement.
{"formula": "Cs3BaMg2F9", "space_group": "P-3m1", "property": "electric field gradients and quadrupole couplings", "method": {"name": "r²SCAN", "program": "dft", "known_error": "In our tests on 74 crystals, 83 quadrupole couplings of various elements lay typically 10% from the measured ones, and within 25% four times in five, though small ones can be far off."}, "notes": ["The gradients are for atoms at rest. Vzz is the tensor's principal value of largest size. A coupling is the size of eQVzz/h, for the isotope's tabulated quadrupole moment Q (Stone, IAEA, INDC(NDS)-0833, 2021). A site's number counts its element's sites in the structure's order.", "The remaining notes are on the crystal's structure and ground state.", "The gap of a halide in r²SCAN is typically 25 to 35% too narrow, by our tests."], "values": {"sites": {"Cs1": {"Vzz_1e21_V_per_m2": 4.98, "asymmetry": 0.0, "isotope": "133Cs", "quadrupole_coupling_size_MHz": 0.413, "highest_NQR_line_MHz": 0.089}, "Cs2": {"Vzz_1e21_V_per_m2": 0.27, "asymmetry": 0.0, "isotope": "133Cs", "quadrupole_coupling_size_MHz": 0.022, "highest_NQR_line_MHz": 0.005}, "Ba": {"Vzz_1e21_V_per_m2": -8.7, "asymmetry": 0.0, "isotope": "137Ba", "quadrupole_coupling_size_MHz": 49.6, "highest_NQR_line_MHz": 24.8}, "Mg": {"Vzz_1e21_V_per_m2": 0.179, "asymmetry": 0.0, "Vzz_axis": "along c", "isotope": "25Mg", "quadrupole_coupling_size_MHz": 0.863, "highest_NQR_line_MHz": 0.259}, "F1": {"Vzz_1e21_V_per_m2": 5.91, "asymmetry": 0.07}, "F2": {"Vzz_1e21_V_per_m2": 2.38, "asymmetry": 0.14}}}, "structure": {"cell": {"a": 6.218, "c": 7.8}, "sites": [["Cs", "1a", 0, 0, 0], ["Cs", "2d", "1/3", "2/3", 0.321], ["Ba", "1b", 0, 0, 0.5], ["Mg", "2d", "1/3", "2/3", 0.8544], ["F", "3e", 0.5, 0, 0], ["F", "6i", 0.1851, 0.8149, 0.7022]], "relaxed_in": "r²SCAN", "starting_structure": "a calculated one from the Alexandria database"}, "ground_state": {"method": "r²SCAN", "program": "dft", "energy_above_hull_meV_per_atom": 44, "magnetic_order": "none"}, "run_times": {"this_property": ["r²SCAN single point with electric field gradients (15 atoms, 144 k-points): 20 s on 4 vCPUs (Intel Xeon)."]}}